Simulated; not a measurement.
{"formula": "Zn2InAsO6", "space_group": "C2/c", "property": "orbital make-up of the electronic states", "method": {"name": "r²SCAN, with Löwdin's projections of the states", "program": "our DFT code", "known_error": "In our tests on 61 crystals, our DFT code and VASP agreed within 0.05 eV on a centre and 1 point on a share nine times in ten, but another choice of orbitals often changes a share by 10 to 60% of itself, and typically moves a centre by 0.1 eV, or by 0.3 for an early metal's d and 0.7 for a metal's p."}, "notes": ["Our DFT code projects the states on free atoms' orbitals, made orthogonal by Löwdin's method, and our own script averages over energy, so counts and shares are approximate.", "A shell's centre is the mean energy of the middle 80% of its filled states, over all its element's atoms, and its marks are the means around their 10% and 90% points. Its count includes its share of the bonds, so a formally empty shell has one too.", "What a shell has below the lowest energy that is counted, as in the 2s bands of N, O and F, is left out, so its count can be short.", "In our tests against measurement (in arXiv:1505.05245 and arXiv:2007.11150), r²SCAN put the d states of Zn and Cd 1.6 to 3.2 eV too high.", "Energies are from the valence-band top, and states are counted down to −12 eV, or −17 for Zn 3d, In 5s and As 4s. A shell may have gaps between its marks, so its centre is a mean and needn't be a level. Weight in a distant band can pull a mark far out, and the centre too.", "The shares of the highest filled and the lowest empty state are means over any states that are degenerate with them. Those within 0.3 eV can differ, since a flatter band nearby can outweigh that state.", "These states are calculated without spin–orbit coupling, which would split In 5p.", "The remaining notes are on the crystal's structure and ground state.", "The gap of an oxide of Zn, Cd, In or tetravalent Sn in r²SCAN is often half the real one."], "caution": "Some of these results are doubtful; see the notes after them.", "structure": {"cell": {"a": 9.449, "b": 9.029, "c": 5.34, "beta": 97.03}, "sites": [["Zn", "8f", 0.1768, 0.0937, 0.2956], ["In", "4e", 0, 0.4096, 0.25], ["As", "4e", 0, 0.7735, 0.25], ["O", "8f", 0.1026, 0.2453, 0.0578], ["O", "8f", 0.1126, 0.3956, 0.6337], ["O", "8f", 0.1236, 0.0983, 0.6407]], "relaxed_in": "r²SCAN", "starting_structure": "a calculated one from the Alexandria database"}, "values": {"filled_shells": {"Zn 3d": {"electrons_per_atom": 9.9, "centre_eV": -4.21, "lower_mark_eV": -5.5, "upper_mark_eV": -2.0}, "In 5s": {"electrons_per_atom": 0.5, "centre_eV": -5.14, "lower_mark_eV": -6.7, "upper_mark_eV": -2.9}, "In 5p": {"electrons_per_atom": 0.7, "centre_eV": -3.61, "lower_mark_eV": -5.9, "upper_mark_eV": -1.5}, "As 4s": {"electrons_per_atom": 0.7, "centre_eV": -9.42, "lower_mark_eV": -9.7, "upper_mark_eV": -7.2}, "As 4p": {"electrons_per_atom": 1.2, "centre_eV": -5.36, "lower_mark_eV": -6.2, "upper_mark_eV": -2.9}, "O 2p": {"electrons_per_atom": 5.1, "centre_eV": -2.63, "lower_mark_eV": -6.0, "upper_mark_eV": -0.4}}, "shares_within_0.3_eV_of_the_valence_band_top_percent": {"O 2p": 90, "Zn 3d": 7, "the rest": 2}, "shares_within_0.3_eV_of_the_conduction_band_bottom_percent": {"In 5s": 15, "O 2p": 13, "As 4s": 13, "In 5p": 1, "the rest": 58}, "shares_of_the_highest_filled_state_percent": {"O 2p": 85, "Zn 3d": 12, "the rest": 3}, "shares_of_the_lowest_empty_state_percent": {"In 5s": 16, "As 4s": 13, "O 2p": 8, "the rest": 63}}, "ground_state": {"method": "r²SCAN", "program": "our DFT code", "energy_above_hull_meV_per_atom": 50, "magnetic_order": "none"}, "notes_on_the_results": {"notes": ["The rest of the states lies in shells that aren't named, such as most elements' outer s, or in no orbital, as between the atoms. At the conduction-band bottom it is so large that the named shells are a poor description. Most metals' empty p shells aren't projected on, so their neighbours' counts and shares take in part of that weight."]}, "run_times": {"this_property": ["Our DFT code, r²SCAN single point with density of states (20 atoms, 80 k-points, 891-point k-mesh for the density of states): 36 s on 16 vCPUs (AMD EPYC)."]}}